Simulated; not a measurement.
{"formula": "Bi2Se3", "space_group": "R-3m", "property": "electric field gradients and quadrupole couplings", "method": {"name": "r²SCAN+rVV10", "program": "dft", "known_error": "In our tests on 74 crystals, 83 quadrupole couplings of various elements lay typically 10% from the measured ones, and within 25% four times in five, though small ones can be far off."}, "notes": ["The gradients are for atoms at rest. Vzz is the tensor's principal value of largest size. A coupling is the size of eQVzz/h, for the isotope's tabulated quadrupole moment Q (Stone, IAEA, INDC(NDS)-0833, 2021, and for Bi arXiv:2503.19488). A site's number counts its element's sites in the structure's order. The gradients are calculated with harder PAW data than usual, which can change the gradients at elements other than Bi by about a tenth.", "Spin–orbit coupling is left out, which can move the gradients at and beside Bi. In our tests it moved some heavy elements' by next to nothing, and Bi's in Bi₂Se₃ by over half.", "The remaining notes are on the crystal's structure and ground state.", "Without spin–orbit coupling, the gap in r²SCAN+rVV10 of a compound of Pb, Bi or Po can be far wider than the real one, as it is in PbTe and Bi₂Te₃.", "With spin–orbit coupling a gap in r²SCAN+rVV10 is usually too narrow, so it needn't be nearer the real one than the gap without."], "values": {"sites": {"Bi": {"Vzz_1e21_V_per_m2": 1.56, "asymmetry": 0.0, "Vzz_axis": "along c", "isotope": "209Bi", "quadrupole_coupling_size_MHz": 15.9, "highest_NQR_line_MHz": 2.66}, "Se1": {"Vzz_1e21_V_per_m2": 7.57, "asymmetry": 0.0}, "Se2": {"Vzz_1e21_V_per_m2": -3.49, "asymmetry": 0.0}}}, "structure": {"cell": {"a": 4.144, "c": 29.347}, "sites": [["Bi", "6c", 0, 0, 0.3992], ["Se", "3a", 0, 0, 0], ["Se", "6c", 0, 0, 0.2145]], "relaxed_in": "r²SCAN+rVV10", "starting_structure": "a measured one from the Crystallography Open Database"}, "ground_state": {"method": "r²SCAN+rVV10", "program": "dft", "energy_above_hull_meV_per_atom": 0, "magnetic_order": "none"}, "notes_on_the_results": {"notes": ["By Löwdin's projections, Bi's p orbital along the axis of Vzz holds 0.77 electrons, and the two across it 0.78 each on average. These counts move charge from anions to cations, so they compare only between sites with like neighbours, and to about 0.03 electron. So small an imbalance says little about the gradient."]}, "run_times": {"this_property": ["r²SCAN+rVV10 single point with electric field gradients (5 atoms, 338 k-points, 800 eV cutoff): 17 s on 4 vCPUs (AMD EPYC).", "r²SCAN+rVV10 single point (5 atoms, 338 k-points): 30 s on 4 vCPUs (Intel Xeon).", "Together these used 3.1 vCPU-minutes."]}}